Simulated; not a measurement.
{"formula": "C15H17FeI2N2O3", "space_group": "P-1", "property": "Bader charges", "method": {"name": "r²SCAN+rVV10, with Bader's analysis of the density", "program": "our DFT code", "known_error": "In our tests on over 100 crystals, our DFT code's and VASP's mean charges of an element differed by 0.01 e in the median, and by about 0.3 e at most, in perchlorates, where our DFT code's match a calculation with all the electrons."}, "notes": ["Sites are numbered by element in the order of the structure's list, and are given only where an element's atoms differ by 0.05 e or more.", "A Bader charge is not an oxidation state: in a salt it's usually smaller, and in an alloy it also counts how the atoms share the space.", "Our own script averages the atoms' charges, and gives any maximum of the density on a bond between two like atoms of a non-metal or metalloid to those atoms.", "The values leave out spin–orbit coupling.", "The remaining notes are on the crystal's structure and ground state.", "Without a U, the gap in r²SCAN+rVV10 of a compound with moments on an open d shell can be several times too narrow.", "r²SCAN+rVV10 can choose the wrong magnetic order, or give one to a crystal that really has none."], "structure": {"cell": {"a": 8.109, "b": 8.717, "c": 13.773, "alpha": 87.36, "beta": 85.82, "gamma": 63.4}, "sites": [["N", "2i", 0.0447, 0.2262, 0.4169], ["N", "2i", 0.0672, 0.431, 0.2671], ["H", "2i", 0.0121, 0.9883, 0.5954], ["H", "2i", 0.0601, 0.3326, 0.7997], ["H", "2i", 0.0668, 0.0482, 0.7469], ["H", "2i", 0.0784, 0.2111, 0.4883], ["H", "2i", 0.1256, 0.5698, 0.0421], ["H", "2i", 0.1901, 0.8022, 0.54], ["H", "2i", 0.1994, 0.6685, 0.3794], ["H", "2i", 0.2575, 0.0243, 0.3338], ["H", "2i", 0.3227, 0.1632, 0.3925], ["H", "2i", 0.364, 0.2631, 0.0303], ["H", "2i", 0.3574, 0.4551, 0.3487], ["H", "2i", 0.3603, 0.0035, 0.5828], ["H", "2i", 0.3784, 0.087, 0.6943], ["H", "2i", 0.3747, 0.5399, 0.4597], ["H", "2i", 0.4022, 0.0679, 0.1735], ["H", "2i", 0.399, 0.6452, 0.9419], ["H", "2i", 0.4346, 0.1673, 0.5829], ["Fe", "2i", 0.088, 0.4819, 0.5971], ["C", "2i", 0.0438, 0.536, 0.19], ["C", "2i", 0.0826, 0.8474, 0.5992], ["C", "2i", 0.1467, 0.4808, 0.1028], ["C", "2i", 0.1466, 0.9129, 0.7641], ["C", "2i", 0.1693, 0.7922, 0.6953], ["C", "2i", 0.1915, 0.2659, 0.2614], ["C", "2i", 0.2129, 0.1586, 0.3529], ["C", "2i", 0.2291, 0.8595, 0.8524], ["C", "2i", 0.2782, 0.3104, 0.0967], ["C", "2i", 0.2774, 0.614, 0.7128], ["C", "2i", 0.2772, 0.5385, 0.4094], ["C", "2i", 0.3001, 0.2013, 0.1765], ["C", "2i", 0.3382, 0.122, 0.6189], ["C", "2i", 0.335, 0.6866, 0.873], ["C", "2i", 0.3597, 0.5675, 0.803], ["O", "2i", 0.1538, 0.2446, 0.6155], ["O", "2i", 0.1579, 0.4773, 0.4569], ["O", "2i", 0.2971, 0.4999, 0.6487], ["I", "2i", 0.2106, 0.04, 0.9537], ["I", "2i", 0.4678, 0.6922, 0.1681]], "relaxed_in": "r²SCAN+rVV10", "starting_structure": "a measured one from the Crystallography Open Database"}, "values": {"mean_charges_e": {"N": -1.25, "H": 0.07, "Fe": 1.83, "C": 0.2, "O": -1.2, "I": 0.09}, "charges_of_unlike_sites_e": {"N1": -1.13, "N2": -1.36, "H1": 0.02, "H2": 0.1, "H3": 0.08, "H4": 0.45, "H5": 0.08, "H6": 0.04, "H7": 0.01, "H8": 0.04, "H9": 0.07, "H10": 0.08, "H11": 0.01, "H12": -0.02, "H13": 0.0, "H14": 0.03, "H15": 0.07, "H16": 0.07, "H17": 0.0, "C1": 0.54, "C2": 0.35, "C3": -0.02, "C4": 0.0, "C5": -0.03, "C6": 0.54, "C7": 0.35, "C8": -0.27, "C9": -0.05, "C10": 0.76, "C11": 0.51, "C12": -0.02, "C13": 0.55, "C14": 0.03, "C15": -0.27, "O1": -1.18, "O2": -1.2, "O3": -1.23}, "mean_basin_volumes_Å3": {"N": 11.2, "H": 6.6, "Fe": 8.0, "C": 10.0, "O": 13.9, "I": 45.8}}, "ground_state": {"method": "r²SCAN+rVV10", "program": "our DFT code", "energy_above_hull_meV_per_atom": 259, "magnetic_order": "antiferromagnetic"}, "run_times": {"this_property": ["Our DFT code, r²SCAN+rVV10 single point with Bader charges (80 atoms, 60 k-points, spin-polarised): 13 min on 16 vCPUs (Intel Xeon)."]}}